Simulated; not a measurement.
{"material": "amorphous Ta₀.₈Nb₀.₂O₂.₅ on GaN", "family": "amorphous insulators on GaN and silicon carbide", "design": {"channel": "GaN", "host": "Ta", "guest": "Nb", "share": 0.2, "nitrogen": 0}, "what": "one periodic stack of amorphous Ta₀.₈Nb₀.₂O₂.₅ and GaN(0001), with two interfaces", "formula": "Ga120Nb6Ta24H18N120O84", "method": "Quenched from the melt with the learned potential PET-MAD, and partly relaxed in r²SCAN with the channel's inner planes held. The barriers use this stack's line-up, HSE06 edges for the channel, and dielectric-dependent PBE0 edges for the vibrating glass. The channel is two mirrored halves, whose backs are capped with hydrogen and face each other across a gap.", "check_against_measurements": {"summary": "Barriers for holes were compared with 18 photoemission values from three groups, mostly of simple oxides on GaN. A change of insulator within one group's values was 0.63 eV off, against 1.03 eV for predicting no change, but among the metal oxides alone it was hardly better than predicting no change. Barriers for electrons failed the same check (1.6 eV off, no better than no change), and oxynitrides, the interface's own dipole and the other properties are unchecked.", "properties": {"barrier for holes": {"bar": "missed, with an error in a change of 0.63 eV, where 0.5 was allowed and predicting no change gives 1.03", "least_change_taken_as_resolved": "0.65 eV"}}, "failed": {"barrier for electrons": "an error in a change of 1.63 eV, against a bar of 0.50 and 1.60 for predicting no change"}}, "known_limit": "Against 12 measured cases on GaN and SiC, ten of this method's conduction edges were within about 0.8 eV, as often high as low. MgO's was about 3 eV too low, and that of an oxide of Al and Ti 1.5 eV too high. So a change in the barrier for electrons between insulators was no better than predicting none.", "caveats": ["By our own rule, a cell is partly crystallised if its cations' strongest Bragg peak is over half a perfect crystal's. Glassy ones have 0.15 to 0.4 of it, and some lie between.", "The hybrid's gaps of these glasses can miss those of real films by about 2 eV either way. Silica's is 9.9 eV against a measured 8.9 (Afanas'ev and Stesmans, 2000), and MgO's barriers on GaN are 2.3 eV for holes and 0.1 for electrons, against a measured 1.2 and 2.8 (Supardan and colleagues, 2019)."], "against_photoemission": "This very pair wasn't compared. In the check's Ta₂O₅ on GaN, the insulator's conduction edge over the channel's valence edge is 0.78 eV above one group's measured value, and the barrier for holes is 0.44 eV above one group's measured value. This design may miss by another amount.", "quench_ps": 13.8, "partly_crystallised": false, "strongest_bragg_peak_of_the_cations": 0.227, "barriers_ev": {"electrons": 1.309, "holes": 1.075}, "r2scan_gap_at_one_k_point_ev": 2.201, "largest_force_left_ev_angstrom": 0.084, "structure_from_learned_potential": {"lattice_angstrom": [[9.567, 5.524, 0.0], [-9.567, 5.524, 0.0], [0.0, 0.0, 46.304]], "sites_fractional": [["Ga", 0.9955, 0.4913, 0.6073], ["Ga", 0.1634, 0.8319, 0.6065], ["Ga", 0.0033, 0.0035, 0.6058], ["Ga", 0.1678, 0.3328, 0.604], ["Ga", 0.3317, 0.6673, 0.5982], ["Ga", 0.3313, 0.1698, 0.6071], ["Ga", 0.5025, 0.5037, 0.6041], ["Ga", 0.6693, 0.8384, 0.6072], ["Ga", 0.4961, 0.0032, 0.6035], ["Ga", 0.6624, 0.332, 0.6064], ["Ga", 0.8355, 0.6647, 0.606], ["Ga", 0.8313, 0.1666, 0.6062], ["N", 0.1615, 0.6619, 0.592], ["N", 0.3272, 0.0004, 0.5925], ["N", 0.1684, 0.1673, 0.5906], ["N", 0.3356, 0.5028, 0.591], ["N", 0.4999, 0.8349, 0.5916], ["N", 0.4977, 0.334, 0.5915], ["N", 0.6706, 0.6723, 0.593], ["N", 0.8348, 0.0019, 0.5924], ["N", 0.665, 0.168, 0.5914], ["N", 0.8316, 0.4949, 0.5921], ["N", 0.9992, 0.8341, 0.5922], ["N", 0.9991, 0.3309, 0.592], ["Ga", 0.1637, 0.6658, 0.5492], ["Ga", 0.3317, 0.0005, 0.5501], ["Ga", 0.1672, 0.1661, 0.5494], ["Ga", 0.3336, 0.4986, 0.5485], ["Ga", 0.5021, 0.835, 0.5489], ["Ga", 0.4995, 0.3324, 0.5498], ["Ga", 0.6681, 0.6682, 0.5502], ["Ga", 0.8342, 0.0008, 0.5502], ["Ga", 0.6674, 0.168, 0.5497], ["Ga", 0.8328, 0.4988, 0.5502], ["Ga", 0.9997, 0.8338, 0.5502], ["Ga", 0.9994, 0.333, 0.5499], ["N", 0.0, 0.5, 0.536], ["N", 0.1667, 0.8333, 0.536], ["N", 0.0, 0.0, 0.536], ["N", 0.1667, 0.3333, 0.536], ["N", 0.3333, 0.6667, 0.536], ["N", 0.3333, 0.1667, 0.536], ["N", 0.5, 0.5, 0.536], ["N", 0.6667, 0.8333, 0.536], ["N", 0.5, 0.0, 0.536], ["N", 0.6667, 0.3333, 0.536], ["N", 0.8333, 0.6667, 0.536], ["N", 0.8333, 0.1667, 0.536], ["Ga", 0.0, 0.5, 0.4938], ["Ga", 0.1667, 0.8333, 0.4938], ["Ga", 0.0, 0.0, 0.4938], ["Ga", 0.1667, 0.3333, 0.4938], ["Ga", 0.3333, 0.6667, 0.4938], ["Ga", 0.3333, 0.1667, 0.4938], ["Ga", 0.5, 0.5, 0.4938], ["Ga", 0.6667, 0.8333, 0.4938], ["Ga", 0.5, 0.0, 0.4938], ["Ga", 0.6667, 0.3333, 0.4938], ["Ga", 0.8333, 0.6667, 0.4938], ["Ga", 0.8333, 0.1667, 0.4938], ["N", 0.1667, 0.6667, 0.4799], ["N", 0.3333, 1.0, 0.4799], ["N", 0.1667, 0.1667, 0.4799], ["N", 0.3333, 0.5, 0.4799], ["N", 0.5, 0.8333, 0.4799], ["N", 0.5, 0.3333, 0.4799], ["N", 0.6667, 0.6667, 0.4799], ["N", 0.8333, 1.0, 0.4799], ["N", 0.6667, 0.1667, 0.4799], ["N", 0.8333, 0.5, 0.4799], ["N", 0.0, 0.8333, 0.4799], ["N", 1.0, 0.3333, 0.4799], ["Ga", 0.1667, 0.6667, 0.4377], ["Ga", 0.3333, 1.0, 0.4377], ["Ga", 0.1667, 0.1667, 0.4377], ["Ga", 0.3333, 0.5, 0.4377], ["Ga", 0.5, 0.8333, 0.4377], ["Ga", 0.5, 0.3333, 0.4377], ["Ga", 0.6667, 0.6667, 0.4377], ["Ga", 0.8333, 1.0, 0.4377], ["Ga", 0.6667, 0.1667, 0.4377], ["Ga", 0.8333, 0.5, 0.4377], ["Ga", 0.0, 0.8333, 0.4377], ["Ga", 1.0, 0.3333, 0.4377], ["N", 0.0, 0.5, 0.4238], ["N", 0.1667, 0.8333, 0.4238], ["N", 0.0, 0.0, 0.4238], ["N", 0.1667, 0.3333, 0.4238], ["N", 0.3333, 0.6667, 0.4238], ["N", 0.3333, 0.1667, 0.4238], ["N", 0.5, 0.5, 0.4238], ["N", 0.6667, 0.8333, 0.4238], ["N", 0.5, 0.0, 0.4238], ["N", 0.6667, 0.3333, 0.4238], ["N", 0.8333, 0.6667, 0.4238], ["N", 0.8333, 0.1667, 0.4238], ["Ga", 0.0, 0.5, 0.3816], ["Ga", 0.1667, 0.8333, 0.3816], ["Ga", 0.0, 0.0, 0.3816], ["Ga", 0.1667, 0.3333, 0.3816], ["Ga", 0.3333, 0.6667, 0.3816], ["Ga", 0.3333, 0.1667, 0.3816], ["Ga", 0.5, 0.5, 0.3816], ["Ga", 0.6667, 0.8333, 0.3816], ["Ga", 0.5, 0.0, 0.3816], ["Ga", 0.6667, 0.3333, 0.3816], ["Ga", 0.8333, 0.6667, 0.3816], ["Ga", 0.8333, 0.1667, 0.3816], ["N", 0.1667, 0.6667, 0.3678], ["N", 0.3333, 1.0, 0.3678], ["N", 0.1667, 0.1667, 0.3678], ["N", 0.3333, 0.5, 0.3678], ["N", 0.5, 0.8333, 0.3678], ["N", 0.5, 0.3333, 0.3678], ["N", 0.6667, 0.6667, 0.3678], ["N", 0.8333, 1.0, 0.3678], ["N", 0.6667, 0.1667, 0.3678], ["N", 0.8333, 0.5, 0.3678], ["N", 0.0, 0.8333, 0.3678], ["N", 1.0, 0.3333, 0.3678], ["H", 0.3333, 1.0, 0.3457], ["H", 0.1667, 0.1667, 0.3457], ["H", 0.3333, 0.5, 0.3457], ["H", 0.5, 0.8333, 0.3457], ["H", 0.6667, 0.6667, 0.3457], ["H", 0.6667, 0.1667, 0.3457], ["H", 0.8333, 0.5, 0.3457], ["H", 0.0, 0.8333, 0.3457], ["H", 1.0, 0.3333, 0.3457], ["Ga", 0.9995, 0.4984, 0.0006], ["Ga", 0.1627, 0.8299, 0.0042], ["Ga", 0.9979, 0.0051, 0.001], ["Ga", 0.1689, 0.3337, 0.9999], ["Ga", 0.3323, 0.6639, 0.0001], ["Ga", 0.3275, 0.1606, 0.9988], ["Ga", 0.5022, 0.4995, 0.0007], ["Ga", 0.6631, 0.8374, 0.0], ["Ga", 0.4914, 0.9972, 0.9986], ["Ga", 0.6677, 0.3385, 0.9982], ["Ga", 0.8308, 0.6677, 0.0009], ["Ga", 0.8288, 0.165, 0.9995], ["N", 0.1656, 0.6615, 0.0146], ["N", 0.3311, 1.0, 0.0148], ["N", 0.1681, 0.168, 0.0145], ["N", 0.3346, 0.4989, 0.0144], ["N", 0.4942, 0.8335, 0.0138], ["N", 0.4972, 0.3288, 0.0125], ["N", 0.6638, 0.6705, 0.014], ["N", 0.8299, 0.0011, 0.0144], ["N", 0.6604, 0.1665, 0.0127], ["N", 0.8338, 0.5018, 0.0143], ["N", 0.996, 0.8361, 0.0141], ["N", 0.9993, 0.3294, 0.0134], ["Ga", 0.1668, 0.665, 0.0565], ["Ga", 0.3346, 0.0013, 0.0563], ["Ga", 0.1676, 0.1673, 0.0561], ["Ga", 0.3335, 0.4997, 0.0561], ["Ga", 0.4991, 0.8336, 0.0558], ["Ga", 0.4997, 0.3321, 0.0553], ["Ga", 0.6661, 0.6676, 0.056], ["Ga", 0.8328, 0.0004, 0.0561], ["Ga", 0.6655, 0.1667, 0.0551], ["Ga", 0.8332, 0.4998, 0.056], ["Ga", 0.9988, 0.8339, 0.0563], ["Ga", 0.0001, 0.3322, 0.0557], ["N", 0.0, 0.5, 0.0699], ["N", 0.1667, 0.8333, 0.0699], ["N", 0.0, 0.0, 0.0699], ["N", 0.1667, 0.3333, 0.0699], ["N", 0.3333, 0.6667, 0.0699], ["N", 0.3333, 0.1667, 0.0699], ["N", 0.5, 0.5, 0.0699], ["N", 0.6667, 0.8333, 0.0699], ["N", 0.5, 0.0, 0.0699], ["N", 0.6667, 0.3333, 0.0699], ["N", 0.8333, 0.6667, 0.0699], ["N", 0.8333, 0.1667, 0.0699], ["Ga", 0.0, 0.5, 0.1122], ["Ga", 0.1667, 0.8333, 0.1122], ["Ga", 0.0, 0.0, 0.1122], ["Ga", 0.1667, 0.3333, 0.1122], ["Ga", 0.3333, 0.6667, 0.1122], ["Ga", 0.3333, 0.1667, 0.1122], ["Ga", 0.5, 0.5, 0.1122], ["Ga", 0.6667, 0.8333, 0.1122], ["Ga", 0.5, 0.0, 0.1122], ["Ga", 0.6667, 0.3333, 0.1122], ["Ga", 0.8333, 0.6667, 0.1122], ["Ga", 0.8333, 0.1667, 0.1122], ["N", 0.1667, 0.6667, 0.126], ["N", 0.3333, 1.0, 0.126], ["N", 0.1667, 0.1667, 0.126], ["N", 0.3333, 0.5, 0.126], ["N", 0.5, 0.8333, 0.126], ["N", 0.5, 0.3333, 0.126], ["N", 0.6667, 0.6667, 0.126], ["N", 0.8333, 1.0, 0.126], ["N", 0.6667, 0.1667, 0.126], ["N", 0.8333, 0.5, 0.126], ["N", 0.0, 0.8333, 0.126], ["N", 1.0, 0.3333, 0.126], ["Ga", 0.1667, 0.6667, 0.1683], ["Ga", 0.3333, 1.0, 0.1683], ["Ga", 0.1667, 0.1667, 0.1683], ["Ga", 0.3333, 0.5, 0.1683], ["Ga", 0.5, 0.8333, 0.1683], ["Ga", 0.5, 0.3333, 0.1683], ["Ga", 0.6667, 0.6667, 0.1683], ["Ga", 0.8333, 1.0, 0.1683], ["Ga", 0.6667, 0.1667, 0.1683], ["Ga", 0.8333, 0.5, 0.1683], ["Ga", 0.0, 0.8333, 0.1683], ["Ga", 1.0, 0.3333, 0.1683], ["N", 0.0, 0.5, 0.1821], ["N", 0.1667, 0.8333, 0.1821], ["N", 0.0, 0.0, 0.1821], ["N", 0.1667, 0.3333, 0.1821], ["N", 0.3333, 0.6667, 0.1821], ["N", 0.3333, 0.1667, 0.1821], ["N", 0.5, 0.5, 0.1821], ["N", 0.6667, 0.8333, 0.1821], ["N", 0.5, 0.0, 0.1821], ["N", 0.6667, 0.3333, 0.1821], ["N", 0.8333, 0.6667, 0.1821], ["N", 0.8333, 0.1667, 0.1821], ["Ga", 0.0, 0.5, 0.2244], ["Ga", 0.1667, 0.8333, 0.2244], ["Ga", 0.0, 0.0, 0.2244], ["Ga", 0.1667, 0.3333, 0.2244], ["Ga", 0.3333, 0.6667, 0.2244], ["Ga", 0.3333, 0.1667, 0.2244], ["Ga", 0.5, 0.5, 0.2244], ["Ga", 0.6667, 0.8333, 0.2244], ["Ga", 0.5, 0.0, 0.2244], ["Ga", 0.6667, 0.3333, 0.2244], ["Ga", 0.8333, 0.6667, 0.2244], ["Ga", 0.8333, 0.1667, 0.2244], ["N", 0.1667, 0.6667, 0.2382], ["N", 0.3333, 1.0, 0.2382], ["N", 0.1667, 0.1667, 0.2382], ["N", 0.3333, 0.5, 0.2382], ["N", 0.5, 0.8333, 0.2382], ["N", 0.5, 0.3333, 0.2382], ["N", 0.6667, 0.6667, 0.2382], ["N", 0.8333, 1.0, 0.2382], ["N", 0.6667, 0.1667, 0.2382], ["N", 0.8333, 0.5, 0.2382], ["N", 0.0, 0.8333, 0.2382], ["N", 1.0, 0.3333, 0.2382], ["H", 0.3333, 1.0, 0.2602], ["H", 0.1667, 0.1667, 0.2602], ["H", 0.3333, 0.5, 0.2602], ["H", 0.5, 0.8333, 0.2602], ["H", 0.6667, 0.6667, 0.2602], ["H", 0.6667, 0.1667, 0.2602], ["H", 0.8333, 0.5, 0.2602], ["H", 0.0, 0.8333, 0.2602], ["H", 1.0, 0.3333, 0.2602], ["O", 0.1688, 0.8199, 0.9656], ["Ta", 0.0761, 0.3583, 0.8307], ["Ta", 0.1591, 0.0704, 0.7423], ["O", 0.5061, 0.8541, 0.7615], ["Ta", 0.2112, 0.7154, 0.8392], ["O", 0.6043, 0.443, 0.7015], ["O", 0.1252, 0.9805, 0.9186], ["O", 0.8567, 0.5466, 0.752], ["O", 0.7212, 0.069, 0.8225], ["O", 0.5471, 0.0766, 0.7895], ["O", 0.7908, 0.1762, 0.9602], ["O", 0.936, 0.7164, 0.698], ["O", 0.7274, 0.6813, 0.7358], ["O", 0.5774, 0.6388, 0.9174], ["O", 0.1939, 0.3367, 0.6422], ["O", 0.3357, 0.2, 0.6476], ["O", 0.8668, 0.6435, 0.6437], ["O", 0.2378, 0.5421, 0.8125], ["Ta", 0.6325, 0.9992, 0.9353], ["O", 0.3915, 0.0623, 0.9051], ["O", 0.658, 0.8914, 0.9626], ["O", 0.1494, 0.7853, 0.6446], ["O", 0.9327, 0.6354, 0.8667], ["Ta", 0.836, 0.3475, 0.9382], ["Ta", 0.324, 0.7388, 0.7167], ["O", 0.025, 0.1162, 0.7498], ["O", 0.4123, 0.2653, 0.8638], ["Ta", 0.6603, 0.9538, 0.7884], ["Ta", 0.907, 0.4588, 0.8748], ["O", 0.3162, 0.2545, 0.7452], ["O", 0.0463, 0.6341, 0.8118], ["Nb", 0.6666, 0.2058, 0.8268], ["O", 0.7001, 0.8683, 0.8683], ["O", 0.7155, 0.3278, 0.8644], ["O", 0.948, 0.1855, 0.8529], ["O", 0.3126, 0.8106, 0.8034], ["Ta", 0.3356, 0.429, 0.7304], ["O", 0.8513, 0.7291, 0.9084], ["Ta", 0.7045, 0.567, 0.9299], ["O", 0.9902, 0.4706, 0.6481], ["Ta", 0.8801, 0.2953, 0.6806], ["O", 0.9856, 0.4635, 0.9616], ["O", 0.4623, 0.9878, 0.9575], ["O", 0.8946, 0.3704, 0.8311], ["Ta", 0.0073, 0.6464, 0.6672], ["O", 0.8047, 0.6632, 0.9622], ["Ta", 0.0237, 0.8127, 0.8884], ["O", 0.3402, 0.5559, 0.9001], ["Ta", 0.6115, 0.9899, 0.6666], ["O", 0.165, 0.6698, 0.6946], ["O", 0.154, 0.0692, 0.7023], ["Ta", 0.5343, 0.2214, 0.8886], ["O", 0.9143, 0.3063, 0.7214], ["O", 0.1635, 0.786, 0.9101], ["O", 0.348, 0.6342, 0.961], ["O", 0.0544, 0.2689, 0.7968], ["Nb", 0.3705, 0.9494, 0.7731], ["O", 0.3816, 0.6028, 0.7109], ["O", 0.9436, 0.3581, 0.9035], ["O", 0.5163, 0.1125, 0.8504], ["O", 0.3846, 0.7487, 0.8574], ["Ta", 0.3708, 0.399, 0.8758], ["O", 0.1604, 0.3813, 0.739], ["Nb", 0.881, 0.5052, 0.7942], ["O", 0.8274, 0.4915, 0.9125], ["O", 0.4895, 0.0071, 0.6429], ["O", 0.6915, 0.3586, 0.8031], ["O", 0.0203, 0.8694, 0.7542], ["Ta", 0.9645, 0.2578, 0.7561], ["O", 0.2598, 0.6626, 0.7549], ["O", 0.8573, 0.4612, 0.691], ["O", 0.5101, 0.5694, 0.8606], ["Ta", 0.1504, 0.1897, 0.6686], ["O", 0.9833, 0.9382, 0.8679], ["O", 0.6992, 0.3825, 0.9587], ["O", 0.1729, 0.8401, 0.856], ["O", 0.2851, 0.1158, 0.9589], ["O", 0.664, 0.8774, 0.6456], ["Nb", 0.2675, 0.9364, 0.9357], ["O", 0.5679, 0.3907, 0.9069], ["O", 0.3308, 0.3428, 0.6914], ["O", 0.8205, 0.6496, 0.7978], ["Nb", 0.4989, 0.3683, 0.6661], ["O", 0.0103, 0.228, 0.6822], ["Ta", 0.7907, 0.5618, 0.7164], ["O", 0.5175, 0.4947, 0.9603], ["O", 0.5112, 0.8537, 0.9102], ["O", 0.7999, 0.1701, 0.6451], ["O", 0.3101, 0.3259, 0.9151], ["O", 0.426, 0.5395, 0.7656], ["Ta", 0.3775, 0.5143, 0.9383], ["O", 0.1021, 0.5301, 0.8592], ["O", 0.2185, 0.3483, 0.852], ["O", 0.0417, 0.0381, 0.6444], ["Ta", 0.888, 0.0363, 0.8781], ["O", 0.5142, 0.5111, 0.6442], ["O", 0.2657, 0.0336, 0.7749], ["Ta", 0.5189, 0.7329, 0.8805], ["O", 0.0058, 0.0665, 0.9634], ["O", 0.7828, 0.1063, 0.7632], ["Nb", 0.8411, 0.7682, 0.7681], ["O", 0.3373, 0.9153, 0.7333], ["O", 0.622, 0.3293, 0.6457], ["Ta", 0.1476, 0.1569, 0.9365], ["O", 0.0412, 0.1476, 0.9045], ["O", 0.7011, 0.1497, 0.6921], ["O", 0.783, 0.0395, 0.9101], ["O", 0.4858, 0.8653, 0.6932], ["O", 0.6561, 0.1862, 0.9158], ["O", 0.952, 0.4058, 0.775], ["Ta", 0.3792, 0.6586, 0.7854], ["O", 0.7941, 0.893, 0.7841], ["O", 0.213, 0.3437, 0.9601], ["O", 0.5412, 0.7712, 0.8081]]}, "structure_after_r2scan": {"lattice_angstrom": [[9.567, 5.524, 0.0], [-9.567, 5.524, 0.0], [0.0, 0.0, 46.304]], "sites_fractional": [["Ga", 0.9981, 0.4919, 0.6074], ["Ga", 0.1658, 0.8324, 0.6067], ["Ga", 0.0062, 0.0037, 0.6061], ["Ga", 0.1695, 0.3324, 0.6047], ["Ga", 0.3332, 0.6676, 0.5989], ["Ga", 0.334, 0.1707, 0.6074], ["Ga", 0.5043, 0.504, 0.6046], ["Ga", 0.6716, 0.8383, 0.6073], ["Ga", 0.4986, 0.0034, 0.6043], ["Ga", 0.6648, 0.3323, 0.6067], ["Ga", 0.8386, 0.6647, 0.6066], ["Ga", 0.8333, 0.167, 0.6065], ["N", 0.1634, 0.6625, 0.592], ["N", 0.3303, 0.0012, 0.5928], ["N", 0.1709, 0.1678, 0.5908], ["N", 0.3373, 0.503, 0.5913], ["N", 0.5017, 0.8352, 0.592], ["N", 0.5, 0.3349, 0.5917], ["N", 0.6732, 0.6722, 0.5932], ["N", 0.8374, 0.0025, 0.5927], ["N", 0.667, 0.1681, 0.5917], ["N", 0.8338, 0.4951, 0.5923], ["N", 0.0015, 0.8342, 0.5924], ["N", 0.0012, 0.331, 0.5922], ["Ga", 0.164, 0.6659, 0.5494], ["Ga", 0.3321, 0.0007, 0.5504], ["Ga", 0.1674, 0.1662, 0.5497], ["Ga", 0.3337, 0.4987, 0.5489], ["Ga", 0.5021, 0.8352, 0.5492], ["Ga", 0.4998, 0.3325, 0.55], ["Ga", 0.6686, 0.6682, 0.5505], ["Ga", 0.8347, 0.001, 0.5505], ["Ga", 0.6676, 0.1681, 0.5499], ["Ga", 0.833, 0.4988, 0.5504], ["Ga", 0.9999, 0.8337, 0.5504], ["Ga", 0.9997, 0.3329, 0.5501], ["N", 0.0, 0.5, 0.536], ["N", 0.1667, 0.8333, 0.536], ["N", 0.0, 0.0, 0.536], ["N", 0.1667, 0.3333, 0.536], ["N", 0.3333, 0.6667, 0.536], ["N", 0.3333, 0.1667, 0.536], ["N", 0.5, 0.5, 0.536], ["N", 0.6667, 0.8333, 0.536], ["N", 0.5, 0.0, 0.536], ["N", 0.6667, 0.3333, 0.536], ["N", 0.8333, 0.6667, 0.536], ["N", 0.8333, 0.1667, 0.536], ["Ga", 0.0, 0.5, 0.4938], ["Ga", 0.1667, 0.8333, 0.4938], ["Ga", 0.0, 0.0, 0.4938], ["Ga", 0.1667, 0.3333, 0.4938], ["Ga", 0.3333, 0.6667, 0.4938], ["Ga", 0.3333, 0.1667, 0.4938], ["Ga", 0.5, 0.5, 0.4938], ["Ga", 0.6667, 0.8333, 0.4938], ["Ga", 0.5, 0.0, 0.4938], ["Ga", 0.6667, 0.3333, 0.4938], ["Ga", 0.8333, 0.6667, 0.4938], ["Ga", 0.8333, 0.1667, 0.4938], ["N", 0.1667, 0.6667, 0.4799], ["N", 0.3333, 1.0, 0.4799], ["N", 0.1667, 0.1667, 0.4799], ["N", 0.3333, 0.5, 0.4799], ["N", 0.5, 0.8333, 0.4799], ["N", 0.5, 0.3333, 0.4799], ["N", 0.6667, 0.6667, 0.4799], ["N", 0.8333, 1.0, 0.4799], ["N", 0.6667, 0.1667, 0.4799], ["N", 0.8333, 0.5, 0.4799], ["N", 0.0, 0.8333, 0.4799], ["N", 1.0, 0.3333, 0.4799], ["Ga", 0.1667, 0.6667, 0.4377], ["Ga", 0.3333, 1.0, 0.4377], ["Ga", 0.1667, 0.1667, 0.4377], ["Ga", 0.3333, 0.5, 0.4377], ["Ga", 0.5, 0.8333, 0.4377], ["Ga", 0.5, 0.3333, 0.4377], ["Ga", 0.6667, 0.6667, 0.4377], ["Ga", 0.8333, 1.0, 0.4377], ["Ga", 0.6667, 0.1667, 0.4377], ["Ga", 0.8333, 0.5, 0.4377], ["Ga", 0.0, 0.8333, 0.4377], ["Ga", 1.0, 0.3333, 0.4377], ["N", 0.0, 0.5, 0.4238], ["N", 0.1667, 0.8333, 0.4238], ["N", 0.0, 0.0, 0.4238], ["N", 0.1667, 0.3333, 0.4238], ["N", 0.3333, 0.6667, 0.4238], ["N", 0.3333, 0.1667, 0.4238], ["N", 0.5, 0.5, 0.4238], ["N", 0.6667, 0.8333, 0.4238], ["N", 0.5, 0.0, 0.4238], ["N", 0.6667, 0.3333, 0.4238], ["N", 0.8333, 0.6667, 0.4238], ["N", 0.8333, 0.1667, 0.4238], ["Ga", 0.0, 0.5, 0.3816], ["Ga", 0.1667, 0.8333, 0.3816], ["Ga", 0.0, 0.0, 0.3816], ["Ga", 0.1667, 0.3333, 0.3816], ["Ga", 0.3333, 0.6667, 0.3816], ["Ga", 0.3333, 0.1667, 0.3816], ["Ga", 0.5, 0.5, 0.3816], ["Ga", 0.6667, 0.8333, 0.3816], ["Ga", 0.5, 0.0, 0.3816], ["Ga", 0.6667, 0.3333, 0.3816], ["Ga", 0.8333, 0.6667, 0.3816], ["Ga", 0.8333, 0.1667, 0.3816], ["N", 0.1667, 0.6667, 0.3678], ["N", 0.3333, 1.0, 0.3678], ["N", 0.1667, 0.1667, 0.3678], ["N", 0.3333, 0.5, 0.3678], ["N", 0.5, 0.8333, 0.3678], ["N", 0.5, 0.3333, 0.3678], ["N", 0.6667, 0.6667, 0.3678], ["N", 0.8333, 1.0, 0.3678], ["N", 0.6667, 0.1667, 0.3678], ["N", 0.8333, 0.5, 0.3678], ["N", 0.0, 0.8333, 0.3678], ["N", 1.0, 0.3333, 0.3678], ["H", 0.3333, 1.0, 0.3457], ["H", 0.1667, 0.1667, 0.3457], ["H", 0.3333, 0.5, 0.3457], ["H", 0.5, 0.8333, 0.3457], ["H", 0.6667, 0.6667, 0.3457], ["H", 0.6667, 0.1667, 0.3457], ["H", 0.8333, 0.5, 0.3457], ["H", 0.0, 0.8333, 0.3457], ["H", 1.0, 0.3333, 0.3457], ["Ga", 0.9998, 0.498, 0.0008], ["Ga", 0.1638, 0.83, 0.0042], ["Ga", 0.9991, 0.0053, 0.0011], ["Ga", 0.1701, 0.333, 0.9998], ["Ga", 0.3332, 0.6631, 0.9999], ["Ga", 0.329, 0.1601, 0.9989], ["Ga", 0.5026, 0.4989, 0.0005], ["Ga", 0.6646, 0.8375, 1.0], ["Ga", 0.4933, 0.9973, 0.9986], ["Ga", 0.6686, 0.3386, 0.9979], ["Ga", 0.8313, 0.6673, 0.0008], ["Ga", 0.83, 0.1654, 0.9996], ["N", 0.1667, 0.6614, 0.0145], ["N", 0.3326, 0.9995, 0.0147], ["N", 0.1697, 0.168, 0.0146], ["N", 0.3355, 0.4984, 0.0143], ["N", 0.4955, 0.8331, 0.0136], ["N", 0.4985, 0.3289, 0.0125], ["N", 0.6645, 0.67, 0.0138], ["N", 0.8311, 0.0016, 0.0144], ["N", 0.6618, 0.167, 0.0125], ["N", 0.834, 0.5015, 0.0142], ["N", 0.9968, 0.8357, 0.014], ["N", 0.0007, 0.3293, 0.0133], ["Ga", 0.167, 0.665, 0.0564], ["Ga", 0.3347, 0.0013, 0.0563], ["Ga", 0.1678, 0.1674, 0.0561], ["Ga", 0.3336, 0.4996, 0.056], ["Ga", 0.4992, 0.8336, 0.0557], ["Ga", 0.4998, 0.3321, 0.0553], ["Ga", 0.6661, 0.6675, 0.0559], ["Ga", 0.8329, 0.0005, 0.0562], ["Ga", 0.6655, 0.1668, 0.0551], ["Ga", 0.8331, 0.4998, 0.056], ["Ga", 0.9987, 0.8338, 0.0563], ["Ga", 0.0003, 0.3322, 0.0556], ["N", 0.0, 0.5, 0.0699], ["N", 0.1667, 0.8333, 0.0699], ["N", 0.0, 0.0, 0.0699], ["N", 0.1667, 0.3333, 0.0699], ["N", 0.3333, 0.6667, 0.0699], ["N", 0.3333, 0.1667, 0.0699], ["N", 0.5, 0.5, 0.0699], ["N", 0.6667, 0.8333, 0.0699], ["N", 0.5, 0.0, 0.0699], ["N", 0.6667, 0.3333, 0.0699], ["N", 0.8333, 0.6667, 0.0699], ["N", 0.8333, 0.1667, 0.0699], ["Ga", 0.0, 0.5, 0.1122], ["Ga", 0.1667, 0.8333, 0.1122], ["Ga", 0.0, 0.0, 0.1122], ["Ga", 0.1667, 0.3333, 0.1122], ["Ga", 0.3333, 0.6667, 0.1122], ["Ga", 0.3333, 0.1667, 0.1122], ["Ga", 0.5, 0.5, 0.1122], ["Ga", 0.6667, 0.8333, 0.1122], ["Ga", 0.5, 0.0, 0.1122], ["Ga", 0.6667, 0.3333, 0.1122], ["Ga", 0.8333, 0.6667, 0.1122], ["Ga", 0.8333, 0.1667, 0.1122], ["N", 0.1667, 0.6667, 0.126], ["N", 0.3333, 1.0, 0.126], ["N", 0.1667, 0.1667, 0.126], ["N", 0.3333, 0.5, 0.126], ["N", 0.5, 0.8333, 0.126], ["N", 0.5, 0.3333, 0.126], ["N", 0.6667, 0.6667, 0.126], ["N", 0.8333, 1.0, 0.126], ["N", 0.6667, 0.1667, 0.126], ["N", 0.8333, 0.5, 0.126], ["N", 0.0, 0.8333, 0.126], ["N", 1.0, 0.3333, 0.126], ["Ga", 0.1667, 0.6667, 0.1683], ["Ga", 0.3333, 1.0, 0.1683], ["Ga", 0.1667, 0.1667, 0.1683], ["Ga", 0.3333, 0.5, 0.1683], ["Ga", 0.5, 0.8333, 0.1683], ["Ga", 0.5, 0.3333, 0.1683], ["Ga", 0.6667, 0.6667, 0.1683], ["Ga", 0.8333, 1.0, 0.1683], ["Ga", 0.6667, 0.1667, 0.1683], ["Ga", 0.8333, 0.5, 0.1683], ["Ga", 0.0, 0.8333, 0.1683], ["Ga", 1.0, 0.3333, 0.1683], ["N", 0.0, 0.5, 0.1821], ["N", 0.1667, 0.8333, 0.1821], ["N", 0.0, 0.0, 0.1821], ["N", 0.1667, 0.3333, 0.1821], ["N", 0.3333, 0.6667, 0.1821], ["N", 0.3333, 0.1667, 0.1821], ["N", 0.5, 0.5, 0.1821], ["N", 0.6667, 0.8333, 0.1821], ["N", 0.5, 0.0, 0.1821], ["N", 0.6667, 0.3333, 0.1821], ["N", 0.8333, 0.6667, 0.1821], ["N", 0.8333, 0.1667, 0.1821], ["Ga", 0.0, 0.5, 0.2244], ["Ga", 0.1667, 0.8333, 0.2244], ["Ga", 0.0, 0.0, 0.2244], ["Ga", 0.1667, 0.3333, 0.2244], ["Ga", 0.3333, 0.6667, 0.2244], ["Ga", 0.3333, 0.1667, 0.2244], ["Ga", 0.5, 0.5, 0.2244], ["Ga", 0.6667, 0.8333, 0.2244], ["Ga", 0.5, 0.0, 0.2244], ["Ga", 0.6667, 0.3333, 0.2244], ["Ga", 0.8333, 0.6667, 0.2244], ["Ga", 0.8333, 0.1667, 0.2244], ["N", 0.1667, 0.6667, 0.2382], ["N", 0.3333, 1.0, 0.2382], ["N", 0.1667, 0.1667, 0.2382], ["N", 0.3333, 0.5, 0.2382], ["N", 0.5, 0.8333, 0.2382], ["N", 0.5, 0.3333, 0.2382], ["N", 0.6667, 0.6667, 0.2382], ["N", 0.8333, 1.0, 0.2382], ["N", 0.6667, 0.1667, 0.2382], ["N", 0.8333, 0.5, 0.2382], ["N", 0.0, 0.8333, 0.2382], ["N", 1.0, 0.3333, 0.2382], ["H", 0.3333, 1.0, 0.2602], ["H", 0.1667, 0.1667, 0.2602], ["H", 0.3333, 0.5, 0.2602], ["H", 0.5, 0.8333, 0.2602], ["H", 0.6667, 0.6667, 0.2602], ["H", 0.6667, 0.1667, 0.2602], ["H", 0.8333, 0.5, 0.2602], ["H", 0.0, 0.8333, 0.2602], ["H", 1.0, 0.3333, 0.2602], ["O", 0.1713, 0.8204, 0.9657], ["Ta", 0.0944, 0.3613, 0.8324], ["Ta", 0.1759, 0.0697, 0.7426], ["O", 0.5174, 0.8563, 0.7613], ["Ta", 0.2211, 0.714, 0.8388], ["O", 0.6102, 0.4465, 0.7019], ["O", 0.1302, 0.9744, 0.9189], ["O", 0.8658, 0.5495, 0.7522], ["O", 0.7428, 0.0724, 0.8218], ["O", 0.5632, 0.0753, 0.7902], ["O", 0.7938, 0.1754, 0.9602], ["O", 0.9475, 0.7159, 0.6984], ["O", 0.7419, 0.6869, 0.7355], ["O", 0.5836, 0.6364, 0.9174], ["O", 0.199, 0.3349, 0.6426], ["O", 0.3433, 0.2006, 0.6477], ["O", 0.8752, 0.6452, 0.644], ["O", 0.2531, 0.546, 0.8128], ["Ta", 0.6382, 0.9971, 0.9349], ["O", 0.3948, 0.0631, 0.9055], ["O", 0.6629, 0.8893, 0.9623], ["O", 0.1582, 0.7889, 0.6448], ["O", 0.9418, 0.6328, 0.867], ["Ta", 0.8378, 0.3457, 0.938], ["Ta", 0.3335, 0.738, 0.7167], ["O", 0.0462, 0.1193, 0.7513], ["O", 0.4177, 0.2539, 0.8615], ["Ta", 0.6751, 0.9557, 0.7878], ["Ta", 0.914, 0.4559, 0.8743], ["O", 0.3333, 0.2557, 0.7445], ["O", 0.0561, 0.6306, 0.8116], ["Nb", 0.6819, 0.2039, 0.8271], ["O", 0.7081, 0.8661, 0.8689], ["O", 0.7226, 0.3281, 0.8638], ["O", 0.963, 0.19, 0.8539], ["O", 0.3235, 0.8122, 0.8033], ["Ta", 0.353, 0.431, 0.7306], ["O", 0.8597, 0.7259, 0.9085], ["Ta", 0.7086, 0.564, 0.9294], ["O", 0.0005, 0.4743, 0.6479], ["Ta", 0.8885, 0.2944, 0.682], ["O", 0.9835, 0.4642, 0.9619], ["O", 0.4672, 0.9852, 0.9575], ["O", 0.9052, 0.3692, 0.8317], ["Ta", 0.0173, 0.6473, 0.6672], ["O", 0.8048, 0.6591, 0.9621], ["Ta", 0.0318, 0.8113, 0.8885], ["O", 0.3498, 0.5557, 0.8997], ["Ta", 0.6214, 0.9925, 0.6669], ["O", 0.1745, 0.6687, 0.6945], ["O", 0.1651, 0.0692, 0.7024], ["Ta", 0.5389, 0.2142, 0.8873], ["O", 0.9373, 0.3135, 0.7215], ["O", 0.1714, 0.7808, 0.91], ["O", 0.3487, 0.6311, 0.9609], ["O", 0.0684, 0.2756, 0.7974], ["Nb", 0.3848, 0.9512, 0.7731], ["O", 0.3926, 0.6035, 0.7107], ["O", 0.9502, 0.3591, 0.9039], ["O", 0.5338, 0.1025, 0.8517], ["O", 0.3936, 0.7482, 0.8571], ["Ta", 0.3931, 0.3954, 0.8765], ["O", 0.1787, 0.3821, 0.7404], ["Nb", 0.8892, 0.5021, 0.7947], ["O", 0.8253, 0.4848, 0.9118], ["O", 0.498, 0.0104, 0.6437], ["O", 0.6995, 0.3533, 0.8036], ["O", 0.0377, 0.8697, 0.7552], ["Ta", 0.9822, 0.2594, 0.757], ["O", 0.2717, 0.6628, 0.7549], ["O", 0.8635, 0.4592, 0.6911], ["O", 0.5236, 0.5686, 0.8606], ["Ta", 0.1573, 0.1865, 0.6689], ["O", 0.9901, 0.9349, 0.8678], ["O", 0.6973, 0.3791, 0.958], ["O", 0.1803, 0.8365, 0.856], ["O", 0.2912, 0.1149, 0.9591], ["O", 0.6687, 0.8769, 0.6457], ["Nb", 0.2735, 0.9305, 0.9354], ["O", 0.566, 0.3909, 0.9035], ["O", 0.3375, 0.342, 0.6911], ["O", 0.8302, 0.6473, 0.7984], ["Nb", 0.5057, 0.3707, 0.6663], ["O", 0.014, 0.2186, 0.6822], ["Ta", 0.7995, 0.5632, 0.7166], ["O", 0.5172, 0.4918, 0.9602], ["O", 0.5179, 0.8519, 0.91], ["O", 0.8052, 0.171, 0.6456], ["O", 0.3127, 0.3226, 0.9151], ["O", 0.4431, 0.5433, 0.7656], ["Ta", 0.3786, 0.5112, 0.938], ["O", 0.1129, 0.5278, 0.8591], ["O", 0.2372, 0.3509, 0.8528], ["O", 0.0498, 0.0349, 0.6445], ["Ta", 0.8963, 0.0352, 0.8781], ["O", 0.5192, 0.5129, 0.6445], ["O", 0.2855, 0.0406, 0.7758], ["Ta", 0.5257, 0.7296, 0.8802], ["O", 0.0105, 0.0631, 0.9634], ["O", 0.8006, 0.1064, 0.7621], ["Nb", 0.8561, 0.7664, 0.7682], ["O", 0.3444, 0.9149, 0.7335], ["O", 0.6292, 0.3323, 0.6459], ["Ta", 0.1542, 0.1532, 0.937], ["O", 0.0453, 0.1394, 0.905], ["O", 0.7125, 0.1487, 0.6938], ["O", 0.7886, 0.0408, 0.9096], ["O", 0.4961, 0.8681, 0.6937], ["O", 0.6592, 0.1844, 0.9156], ["O", 0.9556, 0.4014, 0.7747], ["Ta", 0.3933, 0.6607, 0.7854], ["O", 0.8066, 0.8907, 0.7832], ["O", 0.2136, 0.3401, 0.9601], ["O", 0.5559, 0.7756, 0.8079]]}, "definitions": "The barrier for holes is the channel's valence edge less the insulator's, and that for electrons is the insulator's conduction edge less the channel's. By our own rule, the glass's valence edge passes over one filled level for every 20 anions, which in oxides usually puts it 0.2 to 0.7 eV under the highest, and with nitrogen can put it further. Its conduction edge passes over up to as many empty levels that are spread over fewer than ten atoms.", "run_times": ["r²SCAN and HSE06 on the channel's crystal (4 atoms): 11 s on 16 vCPUs (Intel Xeon).", "melt, quench and vibrations of the glass with PET-MAD, 6 runs (105 atoms): 1,730 to 3,274 s each on 4 vCPUs (AMD EPYC).", "r²SCAN relaxation of the glass in the DFT code, 6 runs (105 atoms): 394 to 1,027 s each on 16 vCPUs (Intel Xeon).", "levels of the glass in the DFT code, once with HSE06 and twice with dielectric-dependent PBE0, 6 runs (105 atoms): 296 to 383 s each on 16 vCPUs (AMD EPYC).", "melt and quench of the insulator on the channel with PET-MAD, 10 runs (282 atoms): 1,090 to 1,834 s each on 16 vCPUs (AMD EPYC, Intel Xeon).", "r²SCAN relaxation of the stack in the DFT code, 10 runs (372 atoms): 410 to 1,244 s each on 16 vCPUs (AMD EPYC, Intel Xeon)."]}